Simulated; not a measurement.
{"defect": "a vacancy of O", "passivant": "F", "place": "0.5 Å into the amorphous InGaZnO₄ from interface 1, amorphous InGaZnO₄ under amorphous SiO₂", "stack": "amorphous SiO₂ on amorphous InGaZnO₄ (model 2)", "series": ["the passivants of one O vacancy (at O186, a vacancy of O) in a stack of amorphous SiO₂ on amorphous InGaZnO₄ (model 2), by the passivant", "F at the O vacancy of amorphous SiO₂ in a stack of amorphous SiO₂ on amorphous InGaZnO₄ (model 2), by its depth at interface 1, amorphous InGaZnO₄ under amorphous SiO₂"], "model": "The clean cell has 245 atoms and is 11.0 × 11.0 Å in the plane. It repeats 14 Å of amorphous InGaZnO₄ and 13 Å of amorphous SiO₂, with no vacuum. The periodic stack has 14 Å of amorphous InGaZnO₄ and 13 Å of amorphous SiO₂, with two abrupt interfaces and no hydrogen. Both glasses were melted and quenched together, with walls to keep their cations from mixing, on the learned potential NEP89, and then annealed on the learned potential PET-MAD, while a restraint kept the layers from polarising along the normal. This one was chosen from 8 that r²SCAN relaxed, by their energies, gaps, built-in fields and odd coordinations. r²SCAN aged it by keeping whichever of 280 local disturbances lowered it, and relaxed its atoms and its period at a fixed area. It is one model of many possible local structures.", "method": "Plane-wave PAW DFT in our DFT code, with waves that fade out about a cutoff of 510 eV and end at 561, the one k-point (¼, ¼, ¼) and 0.01 eV of Gaussian smearing. The meta-GGA r²SCAN and the screened hybrid HSE06 each relaxed all the atoms, at a fixed lattice. The learned potential PET-MAD, which knows no charge, relaxed 52 starts of the bare defect and 44 with the passivant, and proposed their forms. Rough neutral single points, and then the relaxed states' orbitals, suggested which charges could be stable with the Fermi level between about -1.5 and 4.2 eV on HSE06's scale below. No charge past ±4 was tried, nor past ±2 in a cell that differs from the clean one only by an O atom or an added H. r²SCAN relaxed the likeliest forms, and any that were built by rule, with the charge +2, +1 or 0 when bare and +1 or 0 with the passivant. In each charge that the bare defect or the passivated one held, it also relaxed any new form among the lowest two that another learned potential found from those forms and 32 or more distortions. For the bare and the passivated defect that search had two rounds, whose starts and forms are counted together, repeats included. The second had more and other distortions, and handed up to twice as many forms to r²SCAN. HSE06 relaxed the lowest of them, and further starts. Each charge's lowest state was then solved again with a free spin and a search for lower electronic states. A charge counts only if it stays at the defect, and its periodic images are removed by this study's own solution of Komsa and Pasquarello's model for layered dielectrics. The single points are only of the charges that HSE06 holds. So small a cell can't show a shallow level. A layer's band edges are calculated apart, in the same functional on a k-mesh, and lined up by the potential at its inner atoms. They are the bulk material's, and lack a thin layer's confinement, though a monolayer's are those of the lone sheet. A crystal's have r²SCAN's shift from spin–orbit coupling, which nothing else has, and a glass's lie in the tails of its bands. No energy has vibrations or temperature.", "known_errors": "Against 10 measured activation energies of H₂'s reaction with dangling bonds and of the H's loss, with zero-point terms, HSE06 was 0.35 eV off on average (16% of their size). That missed our marks, but beat predicting no change between like cases. The others' mean misses were: HISS 0.36 eV (17%), r²SCAN 0.39 eV (18%). At the Si and Ge of a channel, its barriers counted from H₂ in the gas were on average 0.33 eV too low (21%), and its energies to free an H atom 0.48 eV too high (18%). Some of the measured barriers count from H₂ dissolved in the oxide, which could move that first error by 0.1 eV (6%) either way. Those are all in Si, SiGe, SiC or SiO₂, and no other material's, passivant's or step's energy was checked. r²SCAN's anharmonic X–H stretches were on average 2.6% from 12 measured ones, some of them on free surfaces. That failed our check, as it did no better between like cases than predicting no change. Against 10 measured levels of dangling bonds at Si and SiC under SiO₂, HSE06 was 0.58 eV off on average (28% of the gap). That failed our check, as it did no better between like cases than predicting no change. On Si its +1/0 levels were on average 0.31 eV too low (28%), and its 0/−1 levels 0.13 eV too high (12%). On SiC those of a C adatom over a second-layer C, which may not be the measured centre, were 2.01 eV too high (62%). Against 46 measured levels of main-group defects in bulk crystals, placed in the middle of such stacks' channels, HSE06 gave a value for 43, and was 0.13 eV off on average (7% of the gap). That missed our marks, but beat predicting no change between like cases. Against 24 measured levels of transition metals placed likewise, HSE06 was 0.18 eV off on average (13% of the gap). That passed our check. Against 9 measured levels in insulators, which are less surely assigned, HSE06 gave a value for 7, and was 0.54 eV off on average (8% of the insulator's calculated gap), mostly too low. That missed our marks, but beat predicting no change between like cases. Against 36 measured valence offsets at insulators, HSE06 was 0.73 eV off on average (36% of their size), mostly too low. That missed our marks, but beat predicting no change between like cases. HSE06's isotropic hyperfine couplings were a median of 22% from 9 measured ones. That missed our marks, but beat predicting no change between like cases. This stack's HSE06 barrier for holes from amorphous InGaZnO₄ into amorphous SiO₂, as a mean over its interfaces, is 0.48 eV (30%) under one laboratory's measurement. A 4×4 k-mesh moved r²SCAN's formation energies of seven defects by up to 0.03 eV (about 1%) in a stack on Si that is 12 Å wide, and a Si vacancy's by 0.18 eV (about 5%) in one of 11 Å. The search for forms had one round unless the method says two, and it can miss a lower one, above all in a glass. After one round, a harder search put some charge over 0.1 eV lower in r²SCAN in 18 of 70 random defects, by 0.55 eV on average (19% of those formation energies) and up to 1.3. After two, a third round did so in 8 of 50 others, by 0.47 eV on average (23% of those formation energies) and up to 1.0. A state with fewer than two unpaired electrons had our DFT code's light search for lower electronic states, and its standard one lowered none of 180 such states. In 139 defects, VASP's r²SCAN levels on the same structures differed by 0.02 eV on average (0.8% of the first layer's HSE06 gap). In 73 cases drawn at random, a wider search from another seed found a passivated form over 0.1 eV lower in r²SCAN for 21, by up to 3.44 eV (74% of its binding energy). In 69 cases, VASP's r²SCAN binding energy on the same structures differed by 0.03 eV on average (0.5%).", "notes": ["The lone interstitial: In HSE06's charge 0 it brings the new bond Si155–F246. In HSE06's charge −1 it brings the new bond Si150–F246.", "Bare: In HSE06 these atoms have left their sites in the clean stack, by up to 2.2 Å: in charge +2, Si157; in charge +1 and 0, Zn44 and Si157. The energies and levels of such a charge include that rearrangement.", "Bare: In HSE06's charge +2, +1 and 0 the stack has rebonded well beyond the defect, and an atom over 5 Å away has moved by over 1 Å. Its energy and levels include that rearrangement.", "Bare: No vacancy was annealed. An ionic glass can close up around an ionised one, so charge +2 may reach lower forms, which would raise its levels. In two bulk cells of amorphous IGZO, anneals gained 0.5 to 0.9 eV, though much of that may have been the glass's own ageing.", "Bare: A level within about 1 eV of an edge of amorphous InGaZnO₄ may be that of a carrier which the glass traps by itself, beside the defect.", "Bare: At a level outside the gap of amorphous InGaZnO₄, one of the two charges would in time give its carrier to those bands. It stays at the defect here, since this thin cell's gap is wider or its own atoms hold it.", "With the passivant: Other charges were tried only in r²SCAN, which gave none that HSE06 took up. This cell can't show a shallow level.", "Bare: In HSE06's charge +2, +1 and 0 the atoms that have moved or rebonded reach nearly or right across the cell, so that form may need its own periodic images. "], "conventions": "Edges, levels and orbitals count from each functional's own valence edge of amorphous InGaZnO₄, where that layer comes nearest to the bare defect, though a lone interstitial inside that layer counts from the edge at its own place. A built-in field makes that edge vary with depth, which moves any energy that changes the charge. A binding energy is what it takes to remove the passivant, and a reaction energy is negative where passivation gives energy off. An energy at an edge or at mid-gap has the Fermi level there in amorphous InGaZnO₄, and each defect in its lowest held charge. Atoms keep their numbers in the clean stack, added ones follow those, and z runs across the layers. Each near atom is at its periodic image nearest the defect, so a bond may cross the cell's edge. An IAO charge is an atom's charge in our DFT code's intrinsic atomic orbitals.", "band_edges_eV": {"HSE06": {"amorphous InGaZnO₄": {"valence": 0.0, "conduction": 2.62}, "amorphous SiO₂": {"valence": -1.47, "conduction": 6.0}}, "HISS": {"amorphous InGaZnO₄": {"valence": 0.0, "conduction": 3.55}, "amorphous SiO₂": {"valence": -1.63, "conduction": 6.91}}, "TASK": {"amorphous InGaZnO₄": {"valence": 0.0, "conduction": 2.47}, "amorphous SiO₂": {"valence": -1.7, "conduction": 6.8}}, "r²SCAN": {"amorphous InGaZnO₄": {"valence": 0.0, "conduction": 1.51}, "amorphous SiO₂": {"valence": -1.45, "conduction": 4.91}}}, "binding_energy_eV": {"against a free F atom": {"with both in charge +1": {"HSE06": 6.2, "HISS": 6.33, "r²SCAN": 6.45}, "at the valence edge": {"HSE06": 3.12, "HISS": 2.6, "r²SCAN": 4.3}, "at mid-gap": {"HSE06": 4.43, "HISS": 4.38, "r²SCAN": 5.06}, "at the conduction edge": {"HSE06": 5.74, "HISS": 5.87, "r²SCAN": 5.81}}, "against interstitial F, as found at one place 5.4 Å into the amorphous SiO₂": {"at the valence edge, where HSE06 gives that the charge 0": {"HSE06": 1.78, "r²SCAN": 2.65}, "at mid-gap, where HSE06 gives that the charge 0": {"HSE06": 3.09, "r²SCAN": 3.41}, "at the conduction edge, where HSE06 gives that the charge −1": {"HSE06": 3.75, "r²SCAN": 3.82}}}, "reaction_energy_at_mid-gap_eV": {"exchanging atoms with F₂ molecules": {"HSE06": -3.65, "HISS": -3.73, "r²SCAN": -4.2}, "from HF, giving off 1/2 H₂": {"HSE06": -0.75, "HISS": -0.69, "r²SCAN": -1.38}}, "effect on the gap of amorphous InGaZnO₄": {"bare, it has the charge +2 across the gap, as a fixed charge or an ionised donor; with the passivant, it has the charge +1 across the gap, as a fixed charge or an ionised donor": ["HSE06", "r²SCAN"], "bare, it has a deep level in the gap; with the passivant, it has the charge +1 across the gap, as a fixed charge or an ionised donor": ["HISS"]}, "lowest_held_charges_as_the_Fermi_level_rises_through_that_gap": {"bare": {"HSE06": ["+2"], "HISS": ["+2", "0"], "TASK": ["+2", "0"], "r²SCAN": ["+2"]}, "passivated": {"HSE06": ["+1"], "HISS": ["+1"], "r²SCAN": ["+1"]}}, "charge_transition_levels_eV": {"bare": {"+2/+1, which are never the lowest together in HSE06": {"HSE06": 3.08, "HISS": 3.72, "TASK": 2.25, "r²SCAN": 2.15}, "+2/0": {"HSE06": 2.8, "HISS": 3.41, "TASK": 1.97, "r²SCAN": 1.91}, "+1/0, which are never the lowest together in HSE06": {"HSE06": 2.51, "HISS": 3.09, "TASK": 1.7, "r²SCAN": 1.67}}, "passivated": "No deep level was found."}, "agreement_of_the_functionals": {"spread_of_the_binding_energy_at_mid-gap": "0.68 eV, or 15% of HSE06's binding energy", "all_give_the_reaction_with_the_elements_one_sign": true, "all_give_one_effect_on_the_gap": false}, "bare_at_mid-gap_in_HSE06": [{"charge": "+2", "net_spin_moment_mu_B": 0, "atoms": [{"atom": "Si157", "bonds_angstrom": {"O233": 1.594, "O204": 1.61, "O177": 1.629, "O134": 1.816}, "bond_angles_degrees": [94.7, 100.8, 105.3, 106.9, 123.1, 127.9], "iao_charge": 1.8, "iao_charge_in_the_clean_stack": 1.75}, {"atom": "Zn44", "bonds_angstrom": {"O224": 1.837, "O106": 1.851, "O126": 2.046, "O234": 2.139}, "bond_angles_degrees": [87.4, 92.5, 96.8, 97.9, 107.7, 158.4], "iao_charge": 1.53, "iao_charge_in_the_clean_stack": 1.53}, {"atom": "In33", "bonds_angstrom": {"O106": 2.033, "O78": 2.053, "O79": 2.082, "O122": 2.145, "O241": 2.207}, "iao_charge": 1.3, "iao_charge_in_the_clean_stack": 1.25}, {"atom": "In34", "bonds_angstrom": {"O98": 2.021, "O222": 2.12, "O78": 2.121, "O183": 2.241, "O82": 2.252}, "iao_charge": 1.3, "iao_charge_in_the_clean_stack": 1.29}, {"atom": "O192", "bonds_angstrom": {"Si158": 1.615, "In36": 2.102, "In23": 2.38}, "bond_angles_degrees": [92.8, 98.4, 114.5], "iao_charge": -0.89, "iao_charge_in_the_clean_stack": -0.91}, {"atom": "In36", "bonds_angstrom": {"O221": 2.024, "O233": 2.056, "O120": 2.067, "O192": 2.102, "O134": 2.256}, "iao_charge": 1.32, "iao_charge_in_the_clean_stack": 1.34}, {"atom": "O87", "bonds_angstrom": {"Si158": 1.606, "Si149": 1.638}, "bond_angles_degrees": [123.2], "iao_charge": -0.91, "iao_charge_in_the_clean_stack": -0.88}, {"atom": "Zn48", "bonds_angstrom": {"O89": 1.955, "O111": 1.957, "O107": 2.057, "O105": 2.11}, "bond_angles_degrees": [79.6, 91.6, 93.9, 103.2, 151.0, 158.5], "iao_charge": 1.54, "iao_charge_in_the_clean_stack": 1.54}], "distances_across_the_defect_angstrom": {"Zn44–In33": 3.47, "Si157–Zn44": 5.73, "Si157–In33": 6.25}, "new_bonds_angstrom": {"In36–O192": 2.1, "Zn44–O126": 2.05, "Zn56–O77": 2.13, "O134–Si157": 1.82}, "broken_bonds_angstrom": {"In34–O192": 3.06, "In36–O87": 3.13, "Zn48–O126": 2.98, "Zn56–O233": 3.49}, "largest_move_of_a_host_atom_angstrom": {"within 5 Å": 2.14, "beyond": 1.12}, "included_correction_for_periodic_images_eV": 0.16}], "passivated_in_HSE06": [{"charge": "+1", "net_spin_moment_mu_B": 0, "atoms": [{"atom": "F246", "bonds_angstrom": {"Si157": 1.615}, "iao_charge": -0.54}, {"atom": "Zn45", "bonds_angstrom": {"O228": 1.922, "O72": 1.947, "O189": 2.04, "O187": 2.081}, "bond_angles_degrees": [85.4, 87.2, 101.2, 109.3, 112.2, 151.7], "iao_charge": 1.5, "iao_charge_in_the_clean_stack": 1.5}, {"atom": "O63", "bonds_angstrom": {"Ga13": 1.877, "Ga7": 1.884}, "bond_angles_degrees": [114.3], "iao_charge": -0.89, "iao_charge_in_the_clean_stack": -0.89}, {"atom": "Zn48", "bonds_angstrom": {"O89": 1.965, "O111": 1.981, "O107": 2.053, "O105": 2.132}, "bond_angles_degrees": [79.5, 90.4, 93.4, 105.6, 150.0, 157.2], "iao_charge": 1.54, "iao_charge_in_the_clean_stack": 1.54}, {"atom": "O126", "bonds_angstrom": {"Ga6": 1.822, "Zn44": 2.065, "In32": 2.105}, "bond_angles_degrees": [89.5, 115.8, 154.7], "iao_charge": -0.94, "iao_charge_in_the_clean_stack": -0.93}], "new_bonds_angstrom": {"Zn44–O126": 2.07, "Si157–F246": 1.62}, "broken_bonds_angstrom": {"Zn45–O63": 2.68, "Zn48–O126": 2.95}, "largest_move_of_a_host_atom_angstrom": {"within 5 Å": 1.0, "beyond": 0.74}, "included_correction_for_periodic_images_eV": 0.01, "near_atoms_angstrom": {"F246": [0.0, 0.0, 0.0], "Si157": [1.06, -0.91, 0.82], "O177": [0.08, -1.96, 1.53], "O233": [2.06, -1.44, -0.33], "O204": [1.78, -0.07, 2.0], "O79": [-0.24, 2.73, -0.22], "In33": [-1.81, 1.78, -1.29], "O76": [2.4, 1.5, -1.16], "Zn56": [2.31, -0.13, -2.08], "O210": [0.5, 2.09, 2.36], "O106": [-2.21, 0.05, -2.32], "Zn44": [-2.37, -1.65, -1.6], "O241": [-3.07, 1.4, 0.42], "Si174": [-0.15, 3.14, 1.35], "Si164": [1.15, 0.87, 3.17], "O224": [-2.09, -3.02, -0.4], "O122": [-0.53, 2.39, -2.86], "O126": [-4.1, -1.99, -2.67], "Ga6": [5.48, -0.93, -2.25], "In32": [-3.13, -3.56, -3.69], "O107": [-3.1, -1.74, -5.06], "O111": [4.33, -3.28, -4.87], "Zn48": [-5.01, -2.37, -5.45], "O105": [-3.98, -4.23, -5.45], "Ga7": [3.55, -3.3, -6.57], "O89": [5.42, -0.61, -6.13], "O63": [5.14, -2.93, -7.52], "Ga13": [5.42, -1.11, -7.89], "O228": [2.85, -3.16, -9.74], "O187": [3.54, 5.19, -9.41], "O72": [-4.54, -4.17, -9.51], "Zn45": [4.55, -4.05, -9.88], "O189": [4.25, -3.95, -11.89]}}], "higher_forms_with_the_passivant": {"charge +1": {"HSE06": [{"eV_higher": 0.11, "net_spin_moment_mu_B": 0, "new_bonds_angstrom": {"In36–O192": 2.29, "Si157–F246": 1.64}, "broken_bonds_angstrom": {"In34–O192": 2.86}}], "r²SCAN": [{"eV_higher": 0.15, "net_spin_moment_mu_B": 0, "new_bonds_angstrom": {"Si157–F246": 1.64}}]}}, "charges_tried_and_not_held_with_the_passivant": {"r²SCAN": {"0": "an electron lay in the stack's own empty states, wholly or in part"}}, "run_times": ["r²SCAN relaxation in our DFT code, 49 runs (244 to 246 atoms): 64 to 596 s each on 16 vCPUs (AMD EPYC, Intel Xeon).", "search of the defect's forms with the learned potential PET-MAD, 6 runs (244 to 246 atoms): 128 to 907 s each on 16 vCPUs (AMD EPYC, Intel Xeon).", "r²SCAN single point with a search for lower states in our DFT code, 7 runs (244 to 246 atoms): 119 to 271 s each on 16 vCPUs (AMD EPYC).", "r²SCAN rough single points on the proposed forms in our DFT code, 12 runs (244 to 246 atoms): 41 to 181 s each on 16 vCPUs (AMD EPYC, Intel Xeon).", "relaxations with a learned potential, and not DFT, 12 runs (244 to 246 atoms): 7 to 15 s each on one shared H100.", "HSE06 relaxation in our DFT code (245 atoms): 499 s on 16 vCPUs (AMD EPYC).", "HSE06 single point with a search for lower states in our DFT code, 7 runs (244 to 246 atoms): 35 to 66 s each on one H200.", "HSE06 relaxation in our DFT code, 2 runs (244 atoms): 21 to 22 s each on one H100.", "HSE06 relaxation in our DFT code, 7 runs (244 to 246 atoms): 19 to 40 s each on one H200.", "HISS single point with a search for lower states in our DFT code, 3 runs (244 to 245 atoms): 50 to 78 s each on one H200.", "HISS single point with a search for lower states in our DFT code, 2 runs (244 to 245 atoms): 72 to 77 s each on one H100.", "TASK single point with a search for lower states in our DFT code, 4 runs (244 to 245 atoms): 122 to 299 s each on 16 vCPUs (AMD EPYC, Intel Xeon)."]}